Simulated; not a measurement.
{"formula": "C14H12CoN4O5", "space_group": "C2/m", "property": "Bader charges", "method": {"name": "r²SCAN+rVV10, with Bader's analysis of the density", "program": "our DFT code", "known_error": "In our tests on over 100 crystals, our DFT code's and VASP's mean charges of an element differed by 0.01 e in the median, and by about 0.3 e at most, in perchlorates, where our DFT code's match a calculation with all the electrons."}, "notes": ["Sites are numbered by element in the order of the structure's list, and are given only where an element's atoms differ by 0.05 e or more.", "A Bader charge is not an oxidation state: in a salt it's usually smaller, and in an alloy it also counts how the atoms share the space.", "Our own script averages the atoms' charges, and gives any maximum of the density on a bond between two like atoms of a non-metal or metalloid to those atoms.", "The remaining notes are on the crystal's structure and ground state.", "r²SCAN makes azides too stable beside N₂. So an azide can seem stable though the real one would release energy by giving off N₂.", "Without a U, the gap in r²SCAN+rVV10 of a compound with moments on an open d shell can be several times too narrow.", "r²SCAN+rVV10 can choose the wrong magnetic order, or give one to a crystal that really has none."], "caution": "The crystal's structure or ground state is in some doubt; see the notes after the results.", "values": {"mean_charges_e": {"Co": 1.44, "C": 0.33, "O": -1.26, "N": -0.51, "H": 0.19}, "charges_of_unlike_sites_e": {"C1": 0.0, "C2": 0.01, "C3": -0.03, "C4": 1.72, "C5": 0.25, "C6": 1.76, "C7": -0.03, "C8": -0.02, "C9": 0.04, "C10": 0.48, "N1": -1.34, "N2": -0.42, "N3": -0.21, "N4": -0.08, "H1": 0.04, "H2": 0.1, "H3": 0.1, "H4": 0.6, "H5": 0.16, "H6": 0.14}, "mean_basin_volumes_Å3": {"Co": 9.0, "C": 9.9, "O": 15.3, "N": 12.9, "H": 5.1}}, "structure": {"cell": {"a": 26.124, "b": 7.227, "c": 7.58, "beta": 97.69}, "sites": [["Co", "4e", 0.25, 0.25, 0], ["C", "4i", 0.0069, 0, 0.2586], ["C", "4i", 0.0625, 0, 0.3251], ["C", "4i", 0.0978, 0, 0.8913], ["C", "4i", 0.1533, 0, 0.9747], ["C", "4i", 0.2254, 0, 0.4657], ["C", "4i", 0.2383, 0, 0.6689], ["C", "8j", 0.0202, 0.1661, 0.778], ["C", "8j", 0.0717, 0.1664, 0.8514], ["C", "8j", 0.0907, 0.1649, 0.3542], ["C", "8j", 0.1433, 0.1617, 0.4002], ["O", "4i", 0.3668, 0, 0.8516], ["O", "8j", 0.1746, 0.1557, 1.0071], ["O", "8j", 0.2421, 0.1558, 0.7419], ["N", "4i", 0.1691, 0, 0.4201], ["N", "4i", 0.2818, 0, 0.0958], ["N", "4i", 0.3164, 0, 0.2173], ["N", "4i", 0.3493, 0, 0.3347], ["H", "8j", 0.001, 0.2978, 0.7517], ["H", "8j", 0.0732, 0.2998, 0.3353], ["H", "8j", 0.0918, 0.2962, 0.8795], ["H", "8j", 0.1495, 0.3939, 0.1005], ["H", "8j", 0.166, 0.2866, 0.4184], ["H", "8j", 0.2401, 0.1235, 0.4074]], "relaxed_in": "r²SCAN+rVV10", "starting_structure": "a measured one from the Crystallography Open Database"}, "ground_state": {"method": "r²SCAN+rVV10", "program": "our DFT code", "energy_above_hull_meV_per_atom": 243, "magnetic_order": "ferromagnetic", "kind_of_order_is_decided_in_this_method": false}, "notes_on_the_results": {"notes": ["The basins leave out 5% of the cell, where the density is under 0.001 electrons per bohr³.", "The remaining notes are on the crystal's structure and ground state.", "Its volume ends 6% smaller than in the measured structure from which it began. The calculation leaves out thermal and zero-point expansion.", "The magnetic order is undecided, since the lowest states are too close to rank with confidence."]}, "run_times": {"this_property": ["Our DFT code, r²SCAN+rVV10 single point with Bader charges (72 atoms, 64 k-points, spin-polarised): 2.5 min on 16 vCPUs (AMD EPYC)."]}}